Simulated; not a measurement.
{"formula": "Sr12Pd6In", "space_group": "Im-3", "property": "magnetic ground state among collinear orders", "method": {"name": "r²SCAN", "program": "dft", "known_error": "On metals with no moment on V to Ni or in an f shell in our tests, it told rightly whether a magnet has a net moment or is an antiferromagnet in 4 of 7, gave moments to 7 of 18 that have no magnetic order, and made weak magnets' moments several times too large. Its competing phases and elements may have used any of our builds. Put on one zero, their energies agreed within 0.13 meV per atom in nine of ten, but about one magnetic run in fifty ended in another state."}, "notes": ["The moments are spins alone, and a site's is that within a sphere whose radius is about 0.4 of its atom's shortest bond.", "r²SCAN can give a metal moments that are too large, or that the real one lacks, and can choose the wrong order."], "caution": "Some of these results are doubtful; see the notes after them.", "structure": {"cell": {"a": 10.966}, "sites": [["Sr", "24g", 0, 0.1803, 0.3091], ["Pd", "12e", 0.1218, 0, 0.5], ["In", "2a", 0, 0, 0]], "relaxed_in": "r²SCAN", "starting_structure": "a calculated one from the Alexandria database"}, "values": {"magnetic_order": "ferromagnetic", "kind_of_order_is_decided_in_this_method": true, "net_moment_μB_per_formula_unit": 2.71, "magnetisation_T": 0.048, "site_moments_μB": {"Sr": 0.03, "Pd": 0.04, "In": 0.18}, "spin_polarisation_at_fermi_level_percent": -19, "list_of_orders": [{"order": "parallel spins", "energy_meV_per_magnetic_atom": 0}, {"order": "parallel spins (0.2 μB on only half of the In)", "energy_meV_per_magnetic_atom": 27}, {"order": "no moments", "energy_meV_per_magnetic_atom": 188}]}, "ground_state": {"method": "r²SCAN", "program": "dft", "energy_above_hull_meV_per_atom": 56}, "notes_on_the_results": {"notes": ["By their coarse meshes of k-points, the list's energies can be several meV off.", "The polarisation is averaged over about 0.1 eV, and is negative since it favours the minority spin.", "This is the lowest state found from four collinear starts. The list's distances and energies, per In, are from rougher runs with fewer k-points, on the structure relaxed from parallel spins. With the two compared states relaxed and with the full k-points, the best other state lies 200 meV per In higher. Most of the moment lies outside the spheres of the atoms that count as magnetic, so these energies aren't couplings between those atoms' spins."]}}